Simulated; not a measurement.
{"formula": "GeS", "space_group": "Amm2", "property": "relaxed structure and formation energy", "method": {"name": "r²SCAN+rVV10", "program": "dft", "known_error": "On crystals of molecules or chains in our tests, it missed measured formation enthalpies by 0.07 eV per atom and volumes by 3% on average. Its competing phases and elements may have used any of our builds. Put on one zero, their energies agreed within 0.13 meV per atom in nine of ten, but about one magnetic run in fifty ended in another state."}, "notes": ["A learned potential took the relaxation's first steps, and DFT finished it. No distortion of lower symmetry was looked for, except any that an order of spins or orbitals brings, so the crystal may be unstable against one.", "The hull is built from a list of measured and predicted phases of these elements, in the same method. Most of those were relaxed by a learned potential and then loosely by DFT, which in a few left the potential's cell as it was.", "The states at the Fermi level are averaged over about 0.1 eV.", "A label such as Ge1 counts that element's sites, in the structure's order.", "The formation energy is relative to diamond Ge and orthorhombic S₈."], "structure": {"cell": {"a": 3.581, "b": 8.841, "c": 8.095}, "sites": [["Ge", "2a", 0, 0, 0], ["Ge", "4e", 0.5, 0.2109, 0.2693], ["S", "2b", 0.5, 0, 0.7946], ["S", "4d", 0, 0.2028, 0.4614]], "relaxed_in": "r²SCAN+rVV10", "before_relaxation": {"source": "a calculated one from the Alexandria database", "space_group": "Amm2", "cell": {"a": 3.631, "b": 9.106, "c": 8.19}, "sites": [["Ge", "2a", 0, 0, 0], ["Ge", "4e", 0.5, 0.2183, 0.2659], ["S", "2b", 0.5, 0, 0.7951], ["S", "4d", 0, 0.2088, 0.4585]]}}, "values": {"formation_energy_eV_per_atom": -0.185, "energy_above_hull_meV_per_atom": 115, "cohesive_energy_eV_per_atom": 3.75, "band_gap_eV": 0.0, "states_at_fermi_level_per_eV_per_atom": 0.05, "unenhanced_sommerfeld_coefficient_mJ_per_K2_per_mol_of_atoms": 0.12, "density_g_per_cm3": 4.07, "volume_Å3_per_atom": 21.36, "magnetic_order": "none", "dimensions_of_bonding": 1, "is_polar": true, "nearest_neighbours_Å": {"Ge–S": 2.37}, "neighbours": {"Ge1": "4 S (2 at 2.44 and 2 at 2.65 Å) [GeS₄, all to one side, with angles of 85, 94 and 166°]", "Ge2": "3 S (2 at 2.37 and 1 at 2.56 Å) [GeS₃ trigonal pyramid]", "S1": "4 Ge (2 at 2.44 and 2 at 2.56 Å)", "S2": "3 Ge (2 at 2.37 and 1 at 2.65 Å)"}, "shortest_distances_of_other_pairs_Å": {"Ge–Ge": 3.38}, "lowest_mixture_of_other_formulas": [{"formula": "GeS2", "space_group": "I-42d", "share_of_atoms": 0.75, "formation_energy_eV_per_atom": -0.399, "structure_is_from": "the Materials Project"}, {"formula": "Ge", "share_of_atoms": 0.25}], "energy_above_that_mixture_meV_per_atom": 115}, "measured": ["Measured on GeS (phase not stated): band gap 1.65 eV (indirect, bulk).", "Measured on GeS (orthorhombic distorted rocksalt, Pnma): band gap 1.7 eV.", "Measured on GeS (Pnma): band gap 1.59 eV (single crystal, room-temperature absorption).", "Measured on GeS (Pnma): cohesive energy 715 kJ/mol (heats of formation).", "Measured on GeS (amorphous): density 3.31 g/cm³.", "Measured on GeS (Pnma): formation enthalpy -69 kJ/mol (298 K).", "Measured on GeS (Pnma): formation enthalpy -69 kJ/mol, or -0.358 eV/atom (298 K).", "Measured on GeS (orthorhombic, Pnma): formation enthalpy -69 kJ/mol.", "Measured on GeS (Pnma): volume 20.48 Å³/atom (diffraction).", "Measured on GeS (Pnma): volume 20.54 Å³/atom (diffraction)."], "notes_on_the_results": {"notes": ["Through its 4 S, Ge1 shares edges with 4 Ge, and corners with 2 Ge (Ge–S–Ge 94°). Through its 3 S, Ge2 shares edges with 2 Ge, and corners with 3 Ge (Ge–S–Ge 98 to 171°).", "The strongest bonds, judged by their lengths, form chains, and the shortest contact between those is Ge–S at 3.16 Å.", "Another structure of this formula, a measured one (COD 2107064) in space group Pnma, whose strongest bonds, judged by their lengths, form layers, lies 95 meV per atom below the crystal. That structure has a formation energy of −0.280 eV per atom and 21.1 Å³ per atom, and is listed with 8 atoms in its primitive cell. On its own mesh of k-points, that structure's gap is 1.3 eV in r²SCAN+rVV10.", "No moments survive from a start with parallel spins.", "Its electrons could fill whole bands, but these overlap the next by at least 0.76 eV."]}, "run_times": {"relaxation_and_ground_state": ["The learned potential PET-MAD, first guess at the structure, which DFT may not use (6 atoms): 11 s on 4 vCPUs (AMD EPYC).", "r²SCAN+rVV10 single point, 3 runs (6 atoms): from 7 s (64 k-points, spin-polarised) to 11 s (252 k-points, spin-polarised, light settings) on 4 vCPUs, summing to 28 s.", "r²SCAN+rVV10 relaxation, 2 runs (6 atoms): 11 s (288 k-points, 9 steps) and 14 s (640 k-points, 8 steps) on 16 vCPUs.", "r²SCAN+rVV10 single point with band energies (6 atoms, 350 k-points, bands at 267 k-points): 8 s on 16 vCPUs (AMD EPYC).", "Together these used 11 vCPU-minutes."]}}